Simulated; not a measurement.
{"formula": "Pu2Os3Si", "space_group": "R-3m", "property": "Bader charges", "method": {"name": "r²SCAN, with Bader's analysis of the density", "program": "our DFT code", "known_error": "In our tests on over 100 crystals, our DFT code's and VASP's mean charges of an element differed by 0.01 e in the median, and by about 0.3 e at most, in perchlorates, where our DFT code's match a calculation with all the electrons."}, "notes": ["A Bader charge is not an oxidation state: in a salt it's usually smaller, and in an alloy it also counts how the atoms share the space.", "Our own script averages the atoms' charges, and gives any maximum of the density on a bond between two like atoms of a non-metal or metalloid to those atoms.", "Electrons between the atoms, as in an electride, count as an atom's unless the density has a maximum there.", "The values leave out spin–orbit coupling.", "The remaining notes are on the crystal's structure and ground state.", "A partly filled 5f shell has several states in r²SCAN, and a calculation can end in one that is up to 0.1 eV per atom above the lowest, with another gap and another ranking of the magnetic orders. In our tests, r²SCAN's volumes for metals with moments on plutonium ran from 6% too small to 10% too large.", "The ground state's moments on plutonium are the spins alone, without the orbital moments that spin–orbit coupling brings. The real moments on plutonium, and their order, may be quite different, and in many such metals they vanish.", "DFT can miss strong correlation in the 5f bands of plutonium, so the real states at the Fermi level may be quite different.", "r²SCAN can give a metal moments that are too large, or that the real one lacks, and can choose the wrong order."], "values": {"mean_charges_e": {"Pu": 1.23, "Os": -0.88, "Si": 0.18}, "mean_basin_volumes_Å3": {"Pu": 17.9, "Os": 18.7, "Si": 12.8}}, "structure": {"cell": {"a": 5.485, "c": 12.059}, "sites": [["Pu", "6c", 0, 0, 0.376], ["Os", "9d", 0.5, 0, 0.5], ["Si", "3a", 0, 0, 0]], "relaxed_in": "r²SCAN", "starting_structure": "a calculated one from the Alexandria database"}, "ground_state": {"method": "r²SCAN", "program": "our DFT code", "energy_above_hull_meV_per_atom": 46, "magnetic_order": "ferrimagnetic"}, "run_times": {"this_property": ["Our DFT code, r²SCAN single point with Bader charges (6 atoms, 10×10×10 k-mesh, spin-polarised): 2.8 min on 4 vCPUs (AMD EPYC)."]}}